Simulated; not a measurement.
{"material": "amorphous P₁O₂.₁₄N₀.₂₄ on monolayer WS₂", "family": "amorphous insulators on monolayer channels", "design": {"channel": "WS2", "host": "P", "guest": null, "share": 0.1, "nitrogen": 0.1}, "what": "one periodic stack of amorphous P₁O₂.₁₄N₀.₂₄ and monolayer WS₂, with two interfaces", "formula": "W12H8N9O83P37S24", "method": "A stack is periodic, with one perfect trigonal prismatic sheet of 12 formula units between the two faces of a film of the insulator. The film was melted and quenched alone by the learned potential PET-MAD, with every mass set to 25 u, and four hydrogens on each face, which extra anions balance (two H₂O in an oxide). Restraints kept it within 21 Å, the anions apart, and each hydrogen on an anion near its face. That potential, with D3's dispersion, laid the sheet on the film and set the stack's height. Then r²SCAN+rVV10 relaxed its atoms for up to about eight steps at Γ, and r²SCAN at one other k-point lined up the sheet and the film's middle by the potentials at their atoms. The insulator's edges are medians over 4 cells of the glass alone, which PET-MAD quenched and r²SCAN relaxed. They are from PBE0 with 1/ε∞ of exact exchange, in one snapshot of PET-MAD's zero-point and 300 K vibrations. The sheet is cut from the 2H crystal, as r²SCAN+rVV10 relaxes that. Its edges are the free sheet's in HSE06, each moved as spin–orbit coupling moves r²SCAN's. The code is our DFT code, but for the crystal, the spin–orbit shifts and the glass's ε∞, which are VASP's.", "check_against_measurements": {"summary": "This method failed its check, against 20 barriers for holes by photoemission on MoS₂ and WS₂ of one or more layers. A change of insulator was 1.31 eV off (root mean square), where 0.5 was allowed and predicting no change gives 1.28. The values were 1.0 eV off, and the worst, one each of TiO₂ and ZnO, 2.5 eV. Three changes of channel on silica were 0.95 eV off, against 0.57. Six conduction edges by internal photoemission were from 0.4 eV too low to 1.4 eV too high. These figures are from before hydrogen was tethered to the anions in the melt. The channel's gap, which the barrier for electrons subtracts, is unchecked, as are the density, the permittivity and the bonds.", "properties": {}}, "caveats": ["The barriers rest on the dipoles of the film's faces, which the potential and the assumed amount of hydrogen set, and the standard errors leave that out. The potential feels no long-range field, and nothing keeps a film unpolarised. So a stack's barriers are for the film's middle, between faces whose own can differ by 2 eV. An insulator that is grown on a sheet may meet it quite differently, and its screening of the sheet's gap isn't included.", "A stack has a gap if r²SCAN gives it over 0.3 eV at its one k-point. The others are averaged in, and the mean is unsound if they are the majority.", "By our own rule, a cell is partly crystallised if its cations' strongest Bragg peak is over half a perfect crystal's. Glassy ones have 0.15 to 0.4 of it, and some lie between.", "The hybrid's gaps of these glasses can miss those of real films by about 2 eV either way. Silica's is 9.9 eV against a measured 8.9 (Afanas'ev and Stesmans, 2000).", "The quick quench leaves defects in some films, such as molecules of water, or silicon with under four anions."], "this_stack": {"electron_barrier_ev": 0.32, "hole_barrier_ev": 6.267, "r2scan_gap_at_one_k_point_ev": 1.984}, "mean_of_all_stacks": {"electron_barrier_ev": null, "hole_barrier_ev": null, "percent_with_a_gap": 43.75}, "partly_crystallised": false, "strongest_bragg_peak_of_the_cations": 0.281, "closest_pair_across_without_hydrogen": {"atoms": "S–O", "angstrom": 2.91}, "hydrogens_on_no_anion": 0, "oxygens_with_two_or_more_hydrogens": 0, "quench_ps": 15.6, "structure_from_learned_potential": {"lattice_angstrom": [[10.97, 0.0, 0.0], [-5.485, 9.5, 0.0], [0.0, 0.0, 27.528]], "sites_fractional": [["W", 0.1688, 0.6649, 0.0521], ["S", 0.8353, 0.332, 0.9949], ["S", 0.8358, 0.3318, 0.1082], ["W", 0.3361, 0.9988, 0.0526], ["S", 0.0021, 0.6656, 0.9953], ["S", 0.0022, 0.6651, 0.1088], ["W", 0.1699, 0.1658, 0.052], ["S", 0.8356, 0.8314, 0.9956], ["S", 0.8365, 0.8328, 0.1091], ["W", 0.3357, 0.4989, 0.0525], ["S", 0.0031, 0.165, 0.995], ["S", 0.0034, 0.1667, 0.1084], ["W", 0.503, 0.8328, 0.0532], ["S", 0.17, 0.4988, 0.995], ["S", 0.1676, 0.498, 0.1083], ["W", 0.5025, 0.3319, 0.0523], ["S", 0.1698, 0.9986, 0.9955], ["S", 0.1692, 0.9991, 0.109], ["W", 0.6692, 0.6659, 0.0525], ["S", 0.3372, 0.333, 0.9957], ["S", 0.3361, 0.3324, 0.109], ["W", 0.8363, 0.9989, 0.0521], ["S", 0.5023, 0.6672, 0.9968], ["S", 0.5027, 0.6651, 0.1096], ["W", 0.6689, 0.1648, 0.052], ["S", 0.3368, 0.8326, 0.9959], ["S", 0.3347, 0.8316, 0.1095], ["W", 0.8357, 0.4985, 0.052], ["S", 0.502, 0.1653, 0.9954], ["S", 0.503, 0.1659, 0.1091], ["W", 0.0027, 0.8322, 0.0522], ["S", 0.669, 0.4992, 0.9957], ["S", 0.6694, 0.499, 0.109], ["W", 0.0024, 0.332, 0.0515], ["S", 0.669, 0.9976, 0.9956], ["S", 0.6711, 0.0004, 0.1094], ["O", 0.7148, 0.8484, 0.8881], ["N", 0.5447, 0.2886, 0.7891], ["N", 0.441, 0.2449, 0.4408], ["N", 0.1825, 0.0477, 0.3022], ["O", 0.6913, 0.7347, 0.5432], ["P", 0.0626, 0.7497, 0.5456], ["O", 0.4105, 0.3788, 0.7337], ["P", 0.1342, 0.197, 0.5753], ["N", 0.7611, 0.987, 0.3797], ["O", 0.2103, 0.2993, 0.6126], ["P", 0.765, 0.1248, 0.3911], ["O", 0.9203, 0.2495, 0.3998], ["O", 0.7413, 0.1802, 0.7756], ["O", 0.4126, 0.1613, 0.7061], ["O", 0.7032, 0.1835, 0.3528], ["O", 0.8851, 0.5879, 0.2228], ["O", 0.5928, 0.9662, 0.5118], ["O", 0.2111, 0.1245, 0.5488], ["O", 0.2731, 0.6564, 0.6034], ["O", 0.9199, 0.5388, 0.7092], ["O", 0.8949, 0.4577, 0.4192], ["O", 0.8521, 0.1566, 0.4982], ["O", 0.9184, 0.0438, 0.6813], ["O", 0.4753, 0.5442, 0.8177], ["P", 0.8767, 0.994, 0.6324], ["O", 0.7692, 0.4088, 0.6484], ["P", 0.0227, 0.9446, 0.2988], ["O", 0.1304, 0.9735, 0.6961], ["O", 0.9982, 0.2532, 0.7917], ["P", 0.688, 0.1038, 0.4929], ["P", 0.4253, 0.255, 0.7538], ["O", 0.2723, 0.1267, 0.7704], ["P", 0.8978, 0.4011, 0.6731], ["O", 0.6491, 0.0953, 0.2673], ["O", 0.1329, 0.6786, 0.7633], ["O", 0.9279, 0.9993, 0.2866], ["P", 0.5985, 0.3473, 0.842], ["O", 0.6126, 0.1261, 0.5964], ["O", 0.9772, 0.6066, 0.3116], ["P", 0.3694, 0.3767, 0.3211], ["O", 0.3345, 0.0868, 0.2231], ["O", 0.4088, 0.8996, 0.2387], ["P", 0.1537, 0.6476, 0.6285], ["P", 0.7305, 0.2332, 0.2964], ["O", 0.611, 0.0461, 0.6824], ["O", 0.8875, 0.0137, 0.8263], ["O", 0.7816, 0.6004, 0.5982], ["P", 0.9699, 0.5724, 0.7634], ["P", 0.8857, 0.2947, 0.7726], ["O", 0.9848, 0.7209, 0.4184], ["P", 0.9837, 0.3009, 0.5174], ["O", 0.7638, 0.7644, 0.809], ["O", 0.0953, 0.2525, 0.5268], ["O", 0.6758, 0.5719, 0.7455], ["O", 0.6724, 0.2319, 0.514], ["O", 0.3096, 0.4375, 0.8923], ["P", 0.5272, 0.5319, 0.7062], ["O", 0.2662, 0.6382, 0.2631], ["P", 0.7535, 0.6276, 0.7927], ["P", 0.6674, 0.4562, 0.6237], ["O", 0.6984, 0.3448, 0.2885], ["O", 0.9867, 0.8135, 0.2637], ["N", 0.5899, 0.3506, 0.5803], ["N", 0.5762, 0.4763, 0.6608], ["O", 0.7534, 0.6202, 0.2914], ["P", 0.9831, 0.3116, 0.2437], ["P", 0.5802, 0.216, 0.561], ["O", 0.0663, 0.7059, 0.6002], ["O", 0.1801, 0.7384, 0.6761], ["P", 0.2798, 0.5113, 0.2476], ["O", 0.7497, 0.0116, 0.612], ["O", 0.3689, 0.727, 0.7288], ["O", 0.2025, 0.8965, 0.5365], ["O", 0.3165, 0.4979, 0.198], ["O", 0.9487, 0.1694, 0.2223], ["P", 0.2825, 0.0373, 0.567], ["O", 0.8419, 0.2491, 0.6432], ["O", 0.8302, 0.8342, 0.6226], ["P", 0.7052, 0.8342, 0.4022], ["O", 0.1167, 0.2082, 0.8626], ["O", 0.6655, 0.2862, 0.871], ["O", 0.113, 0.9887, 0.4273], ["P", 0.9914, 0.8681, 0.4067], ["P", 0.2607, 0.0323, 0.723], ["O", 0.5354, 0.4695, 0.3422], ["P", 0.4552, 0.4948, 0.8682], ["O", 0.9642, 0.4058, 0.2107], ["O", 0.763, 0.5534, 0.378], ["P", 0.0112, 0.4117, 0.4159], ["O", 0.842, 0.837, 0.4259], ["O", 0.9502, 0.8004, 0.55], ["O", 0.3857, 0.5026, 0.286], ["O", 0.7647, 0.5506, 0.4704], ["O", 0.561, 0.5966, 0.906], ["O", 0.7149, 0.5189, 0.8337], ["P", 0.2605, 0.764, 0.7265], ["O", 0.3047, 0.9206, 0.7401], ["O", 0.0373, 0.4906, 0.643], ["P", 0.8369, 0.8711, 0.8577], ["P", 0.6841, 0.5954, 0.3415], ["O", 0.6773, 0.1281, 0.4363], ["O", 0.0467, 0.3946, 0.4705], ["O", 0.1354, 0.3794, 0.2673], ["P", 0.8494, 0.5726, 0.4276], ["O", 0.429, 0.1127, 0.5392], ["O", 0.9495, 0.3649, 0.5569], ["O", 0.4815, 0.3599, 0.8719], ["O", 0.0427, 0.6479, 0.5087], ["O", 0.5824, 0.767, 0.433], ["O", 0.3992, 0.2815, 0.2818], ["N", 0.9268, 0.4447, 0.7964], ["O", 0.972, 0.8595, 0.3499], ["O", 0.9533, 0.855, 0.8758], ["O", 0.2928, 0.021, 0.6186], ["O", 0.4284, 0.0734, 0.3049], ["O", 0.1327, 0.4943, 0.386], ["P", 0.9123, 0.6489, 0.2742], ["N", 0.8826, 0.2036, 0.8795], ["P", 0.9785, 0.1718, 0.8424], ["O", 0.9869, 0.0651, 0.5886], ["P", 0.4845, 0.9568, 0.287], ["O", 0.8921, 0.2774, 0.2926], ["P", 0.3294, 0.1148, 0.2781], ["P", 0.7976, 0.7387, 0.5748], ["O", 0.9132, 0.6719, 0.7806], ["O", 0.6843, 0.7325, 0.3541], ["N", 0.4198, 0.2087, 0.4033], ["O", 0.9422, 0.3353, 0.7165], ["P", 0.699, 0.1067, 0.6403], ["H", 0.362, 0.0118, 0.2193], ["H", 0.9103, 0.5113, 0.2184], ["H", 0.9411, 0.096, 0.2475], ["H", 0.322, 0.7327, 0.2466], ["H", 0.9366, 0.2917, 0.8996], ["H", 0.2303, 0.3447, 0.8787], ["H", 0.6222, 0.7035, 0.8975], ["H", 0.7884, 0.1913, 0.8686]]}, "structure_after_r2scan": {"lattice_angstrom": [[10.97, 0.0, 0.0], [-5.485, 9.5, 0.0], [0.0, 0.0, 27.528]], "sites_fractional": [["W", 0.1736, 0.7161, 0.0496], ["S", 0.8405, 0.383, 0.9922], ["S", 0.8402, 0.3834, 0.1061], ["W", 0.3401, 0.0495, 0.0496], ["S", 0.0076, 0.7166, 0.9923], ["S", 0.0069, 0.7166, 0.1064], ["W", 0.1746, 0.2162, 0.049], ["S", 0.8403, 0.8834, 0.9922], ["S", 0.8407, 0.8833, 0.1065], ["W", 0.3404, 0.5494, 0.0497], ["S", 0.0082, 0.2172, 0.9926], ["S", 0.0083, 0.2171, 0.106], ["W", 0.5071, 0.8834, 0.0504], ["S", 0.1743, 0.5499, 0.9924], ["S", 0.1733, 0.5495, 0.1065], ["W", 0.5078, 0.383, 0.049], ["S", 0.174, 0.0492, 0.9921], ["S", 0.1729, 0.0494, 0.1064], ["W", 0.6739, 0.7167, 0.0495], ["S", 0.3413, 0.3835, 0.9923], ["S", 0.3414, 0.3815, 0.1056], ["W", 0.8405, 0.0498, 0.0494], ["S", 0.5068, 0.7182, 0.9935], ["S", 0.507, 0.7157, 0.107], ["W", 0.6739, 0.2162, 0.0494], ["S", 0.3409, 0.8829, 0.9929], ["S", 0.3394, 0.8828, 0.1071], ["W", 0.8407, 0.55, 0.0492], ["S", 0.5067, 0.2153, 0.9924], ["S", 0.5075, 0.2166, 0.1063], ["W", 0.0069, 0.883, 0.0492], ["S", 0.6747, 0.5505, 0.9923], ["S", 0.6738, 0.5495, 0.1063], ["W", 0.0074, 0.3836, 0.0494], ["S", 0.6726, 0.0486, 0.9928], ["S", 0.675, 0.0508, 0.1069], ["O", 0.6705, 0.829, 0.8788], ["N", 0.5223, 0.2711, 0.7932], ["N", 0.4638, 0.2554, 0.4499], ["N", 0.1712, 0.0626, 0.2917], ["O", 0.7116, 0.6991, 0.5482], ["P", 0.0944, 0.7437, 0.5542], ["O", 0.3885, 0.342, 0.7292], ["P", 0.1525, 0.1942, 0.5679], ["N", 0.7652, 0.9692, 0.3846], ["O", 0.2235, 0.2911, 0.607], ["P", 0.7682, 0.1074, 0.3929], ["O", 0.9269, 0.2301, 0.3971], ["O", 0.7101, 0.1629, 0.7837], ["O", 0.4103, 0.1307, 0.7111], ["O", 0.6993, 0.1587, 0.3555], ["O", 0.8958, 0.5734, 0.2247], ["O", 0.6227, 0.9564, 0.5143], ["O", 0.2305, 0.1226, 0.5414], ["O", 0.2803, 0.611, 0.6175], ["O", 0.9354, 0.5399, 0.7107], ["O", 0.9103, 0.4446, 0.4076], ["O", 0.8763, 0.1545, 0.4977], ["O", 0.9674, 0.069, 0.6723], ["O", 0.4518, 0.5147, 0.8119], ["P", 0.9059, 0.0027, 0.6266], ["O", 0.7426, 0.3885, 0.6667], ["P", 0.0208, 0.9342, 0.2955], ["O", 0.1367, 0.9246, 0.6965], ["O", 0.9696, 0.2398, 0.7932], ["P", 0.7113, 0.0963, 0.4958], ["P", 0.408, 0.2284, 0.7557], ["O", 0.2537, 0.0961, 0.7698], ["P", 0.8885, 0.3932, 0.6772], ["O", 0.6341, 0.0897, 0.2686], ["O", 0.1107, 0.6788, 0.7738], ["O", 0.9005, 0.9567, 0.2869], ["P", 0.5777, 0.3368, 0.8457], ["O", 0.6066, 0.1006, 0.6004], ["O", 0.9856, 0.5974, 0.3142], ["P", 0.3718, 0.3741, 0.3179], ["O", 0.3379, 0.0881, 0.2186], ["O", 0.396, 0.8893, 0.2393], ["P", 0.1686, 0.6254, 0.6391], ["P", 0.7264, 0.2198, 0.2997], ["O", 0.6453, 0.0358, 0.6851], ["O", 0.8525, 0.993, 0.8196], ["O", 0.8029, 0.5944, 0.6147], ["P", 0.9509, 0.5648, 0.7667], ["P", 0.8531, 0.2774, 0.7775], ["O", 0.9995, 0.7054, 0.4131], ["P", 0.0086, 0.3037, 0.513], ["O", 0.7217, 0.7429, 0.7998], ["O", 0.122, 0.2561, 0.5194], ["O", 0.6479, 0.5379, 0.7417], ["O", 0.6956, 0.2205, 0.5199], ["O", 0.268, 0.411, 0.8812], ["P", 0.5003, 0.5031, 0.7056], ["O", 0.253, 0.6281, 0.2631], ["P", 0.7189, 0.6059, 0.7899], ["P", 0.6664, 0.4439, 0.6306], ["O", 0.7036, 0.3393, 0.298], ["O", 0.0056, 0.804, 0.264], ["N", 0.6251, 0.3486, 0.5832], ["N", 0.5533, 0.4608, 0.6565], ["O", 0.7692, 0.6173, 0.2915], ["P", 0.9777, 0.2911, 0.245], ["P", 0.5986, 0.2069, 0.5649], ["O", 0.1182, 0.7177, 0.6088], ["O", 0.1965, 0.7051, 0.6885], ["P", 0.2712, 0.5041, 0.2473], ["O", 0.7763, 0.0193, 0.6089], ["O", 0.3437, 0.6822, 0.757], ["O", 0.2255, 0.8948, 0.5413], ["O", 0.3065, 0.4896, 0.1979], ["O", 0.9501, 0.1495, 0.2259], ["P", 0.3007, 0.043, 0.5669], ["O", 0.8404, 0.2565, 0.6374], ["O", 0.8509, 0.8394, 0.6234], ["P", 0.7182, 0.8162, 0.4045], ["O", 0.0853, 0.1702, 0.8582], ["O", 0.6503, 0.2823, 0.8747], ["O", 0.13, 0.9693, 0.43], ["P", 0.0097, 0.8566, 0.4056], ["P", 0.2599, 0.999, 0.7268], ["O", 0.5417, 0.4678, 0.3371], ["P", 0.4204, 0.4743, 0.8637], ["O", 0.9511, 0.3789, 0.2116], ["O", 0.7611, 0.5385, 0.3793], ["P", 0.023, 0.3944, 0.4083], ["O", 0.8604, 0.824, 0.4253], ["O", 0.974, 0.7821, 0.5602], ["O", 0.3816, 0.5004, 0.2857], ["O", 0.7977, 0.529, 0.4696], ["O", 0.51, 0.5843, 0.9018], ["O", 0.6911, 0.5071, 0.8331], ["P", 0.2523, 0.7351, 0.7433], ["O", 0.3136, 0.8988, 0.7489], ["O", 0.0242, 0.4798, 0.6444], ["P", 0.7932, 0.8478, 0.8504], ["P", 0.6922, 0.5856, 0.34], ["O", 0.6927, 0.1229, 0.4401], ["O", 0.0577, 0.3907, 0.4643], ["O", 0.1299, 0.369, 0.2686], ["P", 0.8662, 0.557, 0.4228], ["O", 0.4491, 0.113, 0.5403], ["O", 0.9823, 0.3695, 0.5538], ["O", 0.4586, 0.3485, 0.8737], ["O", 0.0768, 0.6424, 0.5175], ["O", 0.5997, 0.7412, 0.4368], ["O", 0.4019, 0.2824, 0.2771], ["N", 0.8985, 0.4315, 0.7971], ["O", 0.9971, 0.8612, 0.3496], ["O", 0.9039, 0.8218, 0.8677], ["O", 0.3062, 0.0466, 0.6193], ["O", 0.406, 0.062, 0.3044], ["O", 0.1458, 0.4678, 0.3783], ["P", 0.9257, 0.6389, 0.2748], ["N", 0.8579, 0.1749, 0.8808], ["P", 0.9475, 0.1447, 0.8412], ["O", 0.0028, 0.059, 0.5786], ["P", 0.4678, 0.9478, 0.2876], ["O", 0.8845, 0.2551, 0.2942], ["P", 0.3235, 0.1151, 0.2727], ["P", 0.8197, 0.7223, 0.5827], ["O", 0.8818, 0.6565, 0.7778], ["O", 0.6989, 0.7249, 0.3545], ["N", 0.4351, 0.2368, 0.4115], ["O", 0.8973, 0.3034, 0.7187], ["P", 0.7163, 0.1019, 0.6405], ["H", 0.3579, 0.0091, 0.214], ["H", 0.9162, 0.4927, 0.219], ["H", 0.9293, 0.0711, 0.2506], ["H", 0.3098, 0.7229, 0.2469], ["H", 0.9133, 0.2363, 0.9093], ["H", 0.1969, 0.3111, 0.8709], ["H", 0.5735, 0.69, 0.8924], ["H", 0.7652, 0.1726, 0.8742]]}, "definitions": "The barrier for holes is the channel's valence edge less the insulator's, and that for electrons is the insulator's conduction edge less the channel's. By our own rule, the glass's valence edge passes over one filled level for every 20 anions, which in oxides usually puts it 0.2 to 0.7 eV under the highest, and with nitrogen can put it further. Its conduction edge passes over up to as many empty levels that are spread over fewer than ten atoms.", "notes_on_the_results": {"why_null": "Most of this design's stacks have no gap, so charge can cross their interfaces and pin the line-up. The mean barriers are left null, as are those of each stack with no gap."}, "run_times": ["r²SCAN and HSE06 on the channel in our DFT code, 2 runs (3 to 12 atoms): 22 to 28 s each on 16 vCPUs (AMD EPYC, Intel Xeon).", "melt, quench and vibrations of the glass with PET-MAD, 6 runs (115 atoms): 1,892 to 2,780 s each on 4 vCPUs (AMD EPYC).", "r²SCAN relaxation of the glass in our DFT code, 4 runs (115 atoms): 360 to 850 s each on 16 vCPUs (AMD EPYC, Intel Xeon).", "levels of the glass in our DFT code, once with HSE06 and twice with dielectric-dependent PBE0, 4 runs (115 atoms): 270 to 405 s each on 16 vCPUs (AMD EPYC).", "r²SCAN relaxation of the glass in our DFT code, with no result, 2 runs: 661 to 1,967 s each on 16 vCPUs (AMD EPYC).", "melt and quench of the film with PET-MAD, 16 runs (137 atoms): 954 to 2,561 s each on 4 vCPUs (AMD EPYC, Intel Xeon).", "relaxation of the sheet on the film with PET-MAD and D3, 16 runs (173 atoms): 258 to 877 s each on 4 vCPUs (AMD EPYC, Intel Xeon).", "r²SCAN+rVV10 relaxation of the stack in our DFT code, 16 runs (173 atoms): 67 to 237 s each on 16 vCPUs (AMD EPYC, Intel Xeon)."]}